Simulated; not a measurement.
{"formula": "Sr6YFe(BO3)6", "space_group": "R-3", "property": "dielectric response", "method": {"name": "r²SCAN+U (U = 2.5 eV on Fe) finite displacements for the vibrations and the Born charges, by forces and Berry phases, and HSE06 perturbation theory for the electronic permittivity, at 0 K, in its magnetic order", "program": "dft", "known_error": "In our tests of this method on magnetic insulators in which HSE06 gave a value, most of them with a U, the electronic permittivity was typically 5% from the measured one (12 crystals, whose mean errors reached 10%), and the static one typically 7% (15, many measured at room temperature, whose mean errors reached 21%)."}, "notes": ["Perturbation theory here doesn't take r²SCAN with spin, so the electronic permittivity is HSE06's, on the same structure.", "The indices and the reflectance, at normal incidence, hold well below the gap and above the vibrations, and the polarisability is by Clausius and Mossotti's relation. A single permittivity is a mean over directions, and the single index and the reflectance follow from the mean electronic permittivity. The principal indices are listed lowest first, and the birefringence is their spread.", "Tensors have x along a and y in the plane of a and b, and a Born tensor is that of the atom at its site's listed position, with a row for each direction of the field. An element's sites are numbered in the structure's order.", "The listed frequencies are harmonic, at Γ and transverse, with each degenerate set given once. Stability away from Γ wasn't calculated.", "The remaining notes are on the crystal's structure and ground state.", "In our tests on oxides, the gap in r²SCAN with a U missed measured ones by 0.5 eV on average, and was about as often too wide as too narrow.", "r²SCAN+U can choose the wrong magnetic order, or give one to a crystal that really has none."], "caution": "The crystal's structure or ground state is in some doubt; see the notes after the results.", "structure": {"cell": {"a": 12.202, "c": 9.182}, "sites": [["Sr", "18f", 0.043, 0.4714, 0.3062], ["Y", "3a", 0, 0, 0], ["Fe", "3b", 0, 0, 0.5], ["B", "18f", 0.0574, 0.1939, 0.2403], ["O", "18f", 0.0055, 0.263, 0.1904], ["O", "18f", 0.0341, 0.872, 0.1496], ["O", "18f", 0.0461, 0.1596, 0.386]], "relaxed_in": "r²SCAN+U (U = 2.5 eV on Fe)", "starting_structure": "a calculated one from the Materials Cloud three-dimensional crystals database, as copied in the data set Massive Atomic Diversity"}, "values": {"static_permittivity": 10.9, "electronic_permittivity": 3.07, "ionic_permittivity": 7.79, "refractive_index": 1.75, "principal_refractive_indices": [1.743, 1.743, 1.774], "birefringence": 0.032, "reflectance_below_the_gap": 0.075, "electronic_polarisability_Å3_per_formula_unit": 38.5, "static_permittivity_tensor": [[10.8, 0, 0], [0, 10.8, 0], [0, 0, 10.9]], "electronic_permittivity_tensor": [[3.04, 0, 0], [0, 3.04, 0], [0, 0, 3.15]], "born_charges_e": [{"site": "Sr", "mean": 2.51, "tensor": [[2.6, 0.26, 0.03], [0.24, 2.58, 0.05], [0.09, -0.11, 2.35]]}, {"site": "Y", "mean": 3.74, "tensor": [[3.41, -0.19, 0], [0.19, 3.41, 0], [0, 0, 4.4]]}, {"site": "Fe", "mean": 3.58, "tensor": [[3.52, -0.06, 0], [0.06, 3.52, 0], [0, 0, 3.7]]}, {"site": "B", "mean": 2.1, "tensor": [[2.1, -0.8, -0.07], [-0.94, 1.37, -0.69], [-0.3, -0.4, 2.84]]}, {"site": "O1", "mean": -1.91, "tensor": [[-2.09, 0.43, -0.25], [0.63, -1.92, 0.36], [-0.27, 0.26, -1.73]]}, {"site": "O2", "mean": -1.96, "tensor": [[-1.98, -0.01, -0.32], [-0.1, -1.73, -0.11], [-0.5, -0.09, -2.17]]}, {"site": "O3", "mean": -1.96, "tensor": [[-1.49, 0.18, -0.18], [0.14, -1.75, 0.65], [-0.12, 0.68, -2.64]]}], "infrared_active_frequencies_cm-1": [100, 102, 118, 119, 154, 155, 166, 178, 193, 213, 217, 231, 238, 268, 274, 289, 315, 331, 341, 365, 579, 581, 593, 613, 746, 752, 925, 934, 1192, 1221, 1292, 1313], "permittivity_that_each_adds": [0.03, 0.44, 0.37, 0.66, 0.01, 0.85, 0.23, 0.29, 1.67, 0.21, 0.34, 0.03, 0.29, 0.26, 0.72, 0.14, 0.11, 0.02, 0.47, 0.08, 0.02, 0.0, 0.0, 0.01, 0.1, 0.01, 0.0, 0.0, 0.23, 0.04, 0.16, 0.01], "other_optical_frequencies_cm-1": [93, 103, 110, 135, 150, 151, 168, 193, 200, 207, 230, 238, 261, 275, 292, 337, 343, 428, 577, 585, 601, 607, 762, 768, 930, 942, 1194, 1293, 1298, 1314], "highest_polar_longitudinal_frequency_cm-1": 1352}, "ground_state": {"method": "r²SCAN+U", "program": "dft", "energy_above_hull_meV_per_atom": 0, "magnetic_order": "ferromagnetic", "kind_of_order_is_decided_in_this_method": false}, "notes_on_the_results": {"notes": ["Of the 7.79 that the ions add to the mean permittivity, 1.67 comes from the vibration at 193 cm⁻¹ (kinetic energy 63% O and 24% Sr), 0.85 from that at 155 cm⁻¹ (34% O, 27% Y, 19% Sr and 16% Fe) and 0.72 from that at 274 cm⁻¹ (51% O and 39% Fe). The lowest vibration that adds 0.1 or more is at 102 cm⁻¹ (76% Sr and 11% Y), and adds 0.44. The polar vibrations' mean frequency, weighted by what each adds and taken over inverse squares, is 175 cm⁻¹.", "The lowest optical vibration's kinetic energy is 84% Sr and 14% O, and the highest one's 70% B and 30% O.", "The structure's symmetry forbids piezoelectricity.", "For comparison, the crystal was relaxed again and calculated wholly in PBEsol, with a U of 3.5 eV on Fe. Its volume there is 1.6% smaller. That gives a mean electronic permittivity of 3.50 and a static one of 12.2, with the lowest vibration at 91 cm⁻¹. That relaxation, and any run in PBEsol with phonons or Berry phases, count in this record's times, but not in its values.", "The remaining notes are on the crystal's structure and ground state.", "The magnetic order is undecided, since the lowest states are too close to rank with confidence. The spins lie 7.7 Å or more apart and hardly couple, so they would be paramagnetic at all but the lowest temperatures."]}, "run_times": {"this_property": ["r²SCAN+U finite-difference Γ-point phonons with their ground state (32 atoms, 54 k-points, spin-polarised): 19 min on 16 vCPUs (AMD EPYC).", "r²SCAN+U single point with Berry-phase polarisation, 33 runs (32 atoms, 4×4×4 k-mesh, spin-polarised): 49 s to 3.4 min each on 16 vCPUs, summing to 76 min.", "HSE06 single point (32 atoms, 3×3×3 k-mesh, spin-polarised): 84 s on 16 vCPUs (Intel Xeon).", "HSE06 DFPT permittivity and Born charges with their ground state (32 atoms, 3×3×3 k-mesh, spin-polarised): 19 min on 32 vCPUs (AMD EPYC).", "PBEsol+U single point (32 atoms, 3×3×3 k-mesh, spin-polarised): 13 s on 4 vCPUs (AMD EPYC).", "PBEsol+U single point (32 atoms, 100 k-points, spin-polarised): 11 s on 16 vCPUs (AMD EPYC).", "PBEsol+U relaxation (32 atoms, 3×3×3 k-mesh, spin-polarised, 7 steps): 14 s on 16 vCPUs (AMD EPYC).", "PBEsol+U single point with band energies, 5 runs (32 atoms, 100 k-points, spin-polarised): from 16 s (bands at 19 k-points) to 33 s (bands at 52 k-points) on 16 vCPUs (AMD EPYC), summing to 1.7 min.", "PBEsol+U DFPT Γ-point phonons, permittivity and Born charges with their ground state (32 atoms, 54 k-points, 96-point k-mesh for the field's response in a reduced basis, spin-polarised): 32 min on 16 vCPUs (AMD EPYC).", "Together these used 45 vCPU-hours."]}}